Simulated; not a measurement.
{"formula": "LuGaO3", "space_group": "P6_3cm", "property": "refractive index and optical absorption", "method": {"name": "r²SCAN by independent particles, moved to HSE06's gap, without excitons, local fields, phonons or spin–orbit coupling", "program": "dft", "known_error": "In our tests on 54 crystals with direct gaps over 1.2 eV, it missed the refractive index measured below the gap by 3% on average, while Abbe numbers were about a quarter too high, and absorption near the edge was often only half the measured."}, "notes": ["r²SCAN puts lutetium's filled 4f level too high, so it may form the valence top here or mix into it, where a real crystal's doesn't.", "The remaining notes are on the crystal's structure and ground state.", "The gap in r²SCAN is typically 20 to 30% too narrow, by our tests."], "structure": {"cell": {"a": 5.933, "c": 11.615}, "sites": [["Lu", "2a", 0, 0, 0], ["Lu", "4b", "1/3", "2/3", 0.0426], ["Ga", "6c", 0.3342, 0, 0.2751], ["O", "2a", 0, 0, 0.2988], ["O", "4b", "1/3", "2/3", 0.2552], ["O", "6c", 0.3048, 0, 0.112], ["O", "6c", 0.3615, 0, 0.4369]], "relaxed_in": "r²SCAN", "starting_structure": "a calculated one from the Materials Project"}, "values": {"refractive_index_at_long_wavelengths": 1.93, "electronic_permittivity": 3.71, "refractive_index_at_589_nm": 1.96, "refractive_index_at_589_nm_by_polarisation": {"across c": 1.96, "along c": 1.95}, "birefringence_at_long_wavelengths": 0.005, "birefringence_at_589_nm": 0.004, "abbe_number": 46, "onset_of_direct_absorption_at_1_per_μm_eV": 4.72, "onset_above_band_gap_eV": 0.1, "onset_of_direct_absorption_at_10_per_μm_eV": 5.8, "direct_absorption_at_589_nm_per_μm": 0, "efficiency_of_an_ideal_solar_cell_0.5_μm_thick_by_direct_absorption_percent": 0.0}, "ground_state": {"method": "r²SCAN", "program": "dft", "energy_above_hull_meV_per_atom": 12, "magnetic_order": "none"}, "notes_on_the_results": {"notes": ["Every transition is moved up by 1.29 eV, which makes the least direct gap 4.64 eV, as in HSE06. The band gap in HSE06 is 4.62 eV, and without phonons nothing is absorbed between the two.", "The transition across r²SCAN's least direct gap, at Γ, is forbidden or nearly so: its Kane energy 2|p|²/m is under 0.01 eV. The first transition at that point whose mean Kane energy is 1 eV or more lies 0.05 eV higher.", "Some polarisation reaches 1 per μm at 4.70 eV, and at 4.86 eV all of them do, a spread of 0.16 eV. By axis, it is first reached at 4.70 eV across c and 4.86 eV along c.", "Up to 12 eV, the mean ε₂, smoothed, has peaks of 3.9 at 8.5 eV and 4.8 at 10.6 eV.", "The onsets share the error of HSE06's gap. In our tests on crystals other than halides to which it gave 4 to 6 eV, HSE06 missed 14 measured band gaps by 0.4 eV on average, nearly always too narrow, and 28 edges of absorption by as much, either way."]}, "run_times": {"this_property": ["HSE06 single point with band energies (30 atoms, 32 k-points, bands at 2 k-points): 79 s on 16 vCPUs (AMD EPYC).", "r²SCAN single point with independent-particle optics, 2 runs (30 atoms, 75 k-points): 43 s (1 k-point for the optics, 75 empty bands) and 16 min (111 empty bands) on 4 vCPUs (AMD EPYC).", "Together these used 88 vCPU-minutes."]}}